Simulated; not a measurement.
{"series": "dissociative adsorption, as the face changes (reaction: CH₄(g) → CH₃* + H*; crystal: GaN; cover of the other sites: none)", "what_changes": "the face", "about": "These values are gathered from the members' own records, and the series may have further members that aren't given here. A pair of members is compared in the methods that have both. The methods disagree on it if two put it in opposite orders, each by more than any stated margin, and it's otherwise too close to tell if one is within that margin. Signs are counted likewise. A percentage is null where the mean size is within the margin. Agreement between methods doesn't show that they're right.", "quantities": [{"quantity": "the barrier from the lowest earlier minimum on the surface to the saddle, in eV", "methods_and_checks": ["Plane-wave PAW DFT on slabs in the DFT code, with no zero-point terms. A learned potential proposed the structures, r²SCAN+rVV10 converged them, and any other method is a single point on those. This sort of step missed our check against measurements. Against 3 measured activation energies of hydrides' and HCl's sticking on Si(001) and Ge(001), with zero-point terms added and the lowest of our mechanisms for each, r²SCAN+rVV10 was off by 0.33 eV on average (98% of their mean size), and too low in each. On the same structures the error was 0.26 eV (77%) in HSE06-D3(BJ), 0.21 eV (62%) in rev-vdW-DF2, 0.19 eV (57%) in RPBE. An apparent activation energy of sticking is only a rough measure of the saddle's energy from the gas. RPBE has no dispersion term, so can put a state that dispersion binds, as it does a large adsorbed molecule, far too high. The methods' agreement is therefore also counted without it."], "members": [{"member": "(000-1)-2×2 with metal adatoms, at an adatom and the nearest rest atom (bare Ga and bare N)", "r²SCAN+rVV10": 0.99, "HSE06-D3(BJ)": 0.98, "rev-vdW-DF2": 0.96, "RPBE": 1.15}, {"member": "(0001)-2×2 with metal adatoms, at an adatom and the nearest rest atom (bare Ga and bare Ga)", "r²SCAN+rVV10": 1.11, "HSE06-D3(BJ)": 1.17, "rev-vdW-DF2": 1.14, "RPBE": 1.33}], "agreement": {"margin": 0.03, "all methods but RPBE": {"on_each_member's_sign": {"agree": 2, "disagree": 0}, "on_each_pair's_order": {"agree": 1, "disagree": 0}}, "all methods": {"on_each_member's_sign": {"agree": 2, "disagree": 0}, "on_each_pair's_order": {"agree": 1, "disagree": 0}}, "HSE06-D3(BJ) against r²SCAN+rVV10": {"on_each_member's_sign": {"agree": 2, "disagree": 0}, "on_each_pair's_order": {"agree": 1, "disagree": 0}, "mean_difference": 0.025, "mean_absolute_difference_as_percent_of_the_mean_size": 3.3, "mean_absolute_difference_in_changes_between_members_as_percent_of_their_mean_size": 58.3}, "rev-vdW-DF2 against r²SCAN+rVV10": {"on_each_member's_sign": {"agree": 2, "disagree": 0}, "on_each_pair's_order": {"agree": 1, "disagree": 0}, "mean_difference": 0.0, "mean_absolute_difference_as_percent_of_the_mean_size": 2.9, "mean_absolute_difference_in_changes_between_members_as_percent_of_their_mean_size": 50.0}, "RPBE against r²SCAN+rVV10": {"on_each_member's_sign": {"agree": 2, "disagree": 0}, "on_each_pair's_order": {"agree": 1, "disagree": 0}, "mean_difference": 0.19, "mean_absolute_difference_as_percent_of_the_mean_size": 18.1, "mean_absolute_difference_in_changes_between_members_as_percent_of_their_mean_size": 50.0}}}, {"quantity": "the largest rise on the whole way from the reactants to the products, any desorption included, in eV", "methods_and_checks": ["Plane-wave PAW DFT on slabs in the DFT code, with no zero-point terms. A learned potential proposed the structures, r²SCAN+rVV10 converged them, and any other method is a single point on those. This sort of step missed our check against measurements. Against 3 measured activation energies of hydrides' and HCl's sticking on Si(001) and Ge(001), with zero-point terms added and the lowest of our mechanisms for each, r²SCAN+rVV10 was off by 0.33 eV on average (98% of their mean size), and too low in each. On the same structures the error was 0.26 eV (77%) in HSE06-D3(BJ), 0.21 eV (62%) in rev-vdW-DF2, 0.19 eV (57%) in RPBE. An apparent activation energy of sticking is only a rough measure of the saddle's energy from the gas. RPBE has no dispersion term, so can put a state that dispersion binds, as it does a large adsorbed molecule, far too high. The methods' agreement is therefore also counted without it."], "members": [{"member": "(000-1)-2×2 with metal adatoms, at an adatom and the nearest rest atom (bare Ga and bare N)", "r²SCAN+rVV10": 0.99, "HSE06-D3(BJ)": 0.98, "rev-vdW-DF2": 0.96, "RPBE": 1.23}, {"member": "(0001)-2×2 with metal adatoms, at an adatom and the nearest rest atom (bare Ga and bare Ga)", "r²SCAN+rVV10": 1.11, "HSE06-D3(BJ)": 1.17, "rev-vdW-DF2": 1.14, "RPBE": 1.63}], "agreement": {"margin": 0.03, "all methods but RPBE": {"on_each_member's_sign": {"agree": 2, "disagree": 0}, "on_each_pair's_order": {"agree": 1, "disagree": 0}}, "all methods": {"on_each_member's_sign": {"agree": 2, "disagree": 0}, "on_each_pair's_order": {"agree": 1, "disagree": 0}}, "HSE06-D3(BJ) against r²SCAN+rVV10": {"on_each_member's_sign": {"agree": 2, "disagree": 0}, "on_each_pair's_order": {"agree": 1, "disagree": 0}, "mean_difference": 0.025, "mean_absolute_difference_as_percent_of_the_mean_size": 3.3, "mean_absolute_difference_in_changes_between_members_as_percent_of_their_mean_size": 58.3}, "rev-vdW-DF2 against r²SCAN+rVV10": {"on_each_member's_sign": {"agree": 2, "disagree": 0}, "on_each_pair's_order": {"agree": 1, "disagree": 0}, "mean_difference": 0.0, "mean_absolute_difference_as_percent_of_the_mean_size": 2.9, "mean_absolute_difference_in_changes_between_members_as_percent_of_their_mean_size": 50.0}, "RPBE against r²SCAN+rVV10": {"on_each_member's_sign": {"agree": 2, "disagree": 0}, "on_each_pair's_order": {"agree": 1, "disagree": 0}, "mean_difference": 0.38, "mean_absolute_difference_as_percent_of_the_mean_size": 36.2, "mean_absolute_difference_in_changes_between_members_as_percent_of_their_mean_size": 233.3}}}, {"quantity": "the saddle's energy from the gas, in eV", "methods_and_checks": ["Plane-wave PAW DFT on slabs in the DFT code, with no zero-point terms. A learned potential proposed the structures, r²SCAN+rVV10 converged them, and any other method is a single point on those. This sort of step missed our check against measurements. Against 3 measured activation energies of hydrides' and HCl's sticking on Si(001) and Ge(001), with zero-point terms added and the lowest of our mechanisms for each, r²SCAN+rVV10 was off by 0.33 eV on average (98% of their mean size), and too low in each. On the same structures the error was 0.26 eV (77%) in HSE06-D3(BJ), 0.21 eV (62%) in rev-vdW-DF2, 0.19 eV (57%) in RPBE. An apparent activation energy of sticking is only a rough measure of the saddle's energy from the gas. RPBE has no dispersion term, so can put a state that dispersion binds, as it does a large adsorbed molecule, far too high. The methods' agreement is therefore also counted without it."], "members": [{"member": "(000-1)-2×2 with metal adatoms, at an adatom and the nearest rest atom (bare Ga and bare N)", "r²SCAN+rVV10": 0.79, "HSE06-D3(BJ)": 0.74, "rev-vdW-DF2": 0.83, "RPBE": 1.23}, {"member": "(0001)-2×2 with metal adatoms, at an adatom and the nearest rest atom (bare Ga and bare Ga)", "r²SCAN+rVV10": 0.9, "HSE06-D3(BJ)": 0.92, "rev-vdW-DF2": 1.02, "RPBE": 1.63}], "agreement": {"margin": 0.03, "all methods but RPBE": {"on_each_member's_sign": {"agree": 2, "disagree": 0}, "on_each_pair's_order": {"agree": 1, "disagree": 0}}, "all methods": {"on_each_member's_sign": {"agree": 2, "disagree": 0}, "on_each_pair's_order": {"agree": 1, "disagree": 0}}, "HSE06-D3(BJ) against r²SCAN+rVV10": {"on_each_member's_sign": {"agree": 2, "disagree": 0}, "on_each_pair's_order": {"agree": 1, "disagree": 0}, "mean_difference": -0.015, "mean_absolute_difference_as_percent_of_the_mean_size": 4.1, "mean_absolute_difference_in_changes_between_members_as_percent_of_their_mean_size": 63.6}, "rev-vdW-DF2 against r²SCAN+rVV10": {"on_each_member's_sign": {"agree": 2, "disagree": 0}, "on_each_pair's_order": {"agree": 1, "disagree": 0}, "mean_difference": 0.08, "mean_absolute_difference_as_percent_of_the_mean_size": 9.5, "mean_absolute_difference_in_changes_between_members_as_percent_of_their_mean_size": 72.7}, "RPBE against r²SCAN+rVV10": {"on_each_member's_sign": {"agree": 2, "disagree": 0}, "on_each_pair's_order": {"agree": 1, "disagree": 0}, "mean_difference": 0.585, "mean_absolute_difference_as_percent_of_the_mean_size": 69.2, "mean_absolute_difference_in_changes_between_members_as_percent_of_their_mean_size": 263.6}}}, {"quantity": "the adsorption energy, in eV", "methods_and_checks": ["Plane-wave PAW DFT on slabs in the DFT code, with no zero-point terms. A learned potential proposed the structures, r²SCAN+rVV10 converged them, and any other method is a single point on those. This sort of step missed our check against measurements. Against 3 measured activation energies of hydrides' and HCl's sticking on Si(001) and Ge(001), with zero-point terms added and the lowest of our mechanisms for each, r²SCAN+rVV10 was off by 0.33 eV on average (98% of their mean size), and too low in each. On the same structures the error was 0.26 eV (77%) in HSE06-D3(BJ), 0.21 eV (62%) in rev-vdW-DF2, 0.19 eV (57%) in RPBE. An apparent activation energy of sticking is only a rough measure of the saddle's energy from the gas. RPBE has no dispersion term, so can put a state that dispersion binds, as it does a large adsorbed molecule, far too high. The methods' agreement is therefore also counted without it."], "members": [{"member": "(000-1)-2×2 with metal adatoms, at an adatom and the nearest rest atom (bare Ga and bare N)", "r²SCAN+rVV10": -0.19, "HSE06-D3(BJ)": -0.24, "rev-vdW-DF2": -0.13, "RPBE": 0.09}, {"member": "(0001)-2×2 with metal adatoms, at an adatom and the nearest rest atom (bare Ga and bare Ga)", "r²SCAN+rVV10": -0.21, "HSE06-D3(BJ)": -0.25, "rev-vdW-DF2": -0.12, "RPBE": 0.3}], "agreement": {"margin": 0.03, "all methods but RPBE": {"on_each_member's_sign": {"agree": 2, "disagree": 0}, "on_each_pair's_order": {"agree": 0, "disagree": 0, "too_close_to_tell": 1}}, "all methods": {"on_each_member's_sign": {"agree": 0, "disagree": 2}, "on_each_pair's_order": {"agree": 0, "disagree": 0, "too_close_to_tell": 1}}, "HSE06-D3(BJ) against r²SCAN+rVV10": {"on_each_member's_sign": {"agree": 2, "disagree": 0}, "on_each_pair's_order": {"agree": 0, "disagree": 0, "too_close_to_tell": 1}, "mean_difference": -0.045, "mean_absolute_difference_as_percent_of_the_mean_size": 22.5, "mean_absolute_difference_in_changes_between_members_as_percent_of_their_mean_size": null}, "rev-vdW-DF2 against r²SCAN+rVV10": {"on_each_member's_sign": {"agree": 2, "disagree": 0}, "on_each_pair's_order": {"agree": 0, "disagree": 0, "too_close_to_tell": 1}, "mean_difference": 0.075, "mean_absolute_difference_as_percent_of_the_mean_size": 37.5, "mean_absolute_difference_in_changes_between_members_as_percent_of_their_mean_size": null}, "RPBE against r²SCAN+rVV10": {"on_each_member's_sign": {"agree": 0, "disagree": 2}, "on_each_pair's_order": {"agree": 0, "disagree": 0, "too_close_to_tell": 1}, "mean_difference": 0.395, "mean_absolute_difference_as_percent_of_the_mean_size": 197.5, "mean_absolute_difference_in_changes_between_members_as_percent_of_their_mean_size": null}}}, {"quantity": "the reaction energy, in eV", "methods_and_checks": ["Plane-wave PAW DFT on slabs in the DFT code, with no zero-point terms. A learned potential proposed the structures, r²SCAN+rVV10 converged them, and any other method is a single point on those. This sort of step missed our check against measurements. Against 3 measured activation energies of hydrides' and HCl's sticking on Si(001) and Ge(001), with zero-point terms added and the lowest of our mechanisms for each, r²SCAN+rVV10 was off by 0.33 eV on average (98% of their mean size), and too low in each. On the same structures the error was 0.26 eV (77%) in HSE06-D3(BJ), 0.21 eV (62%) in rev-vdW-DF2, 0.19 eV (57%) in RPBE. An apparent activation energy of sticking is only a rough measure of the saddle's energy from the gas. RPBE has no dispersion term, so can put a state that dispersion binds, as it does a large adsorbed molecule, far too high. The methods' agreement is therefore also counted without it."], "members": [{"member": "(000-1)-2×2 with metal adatoms, at an adatom and the nearest rest atom (bare Ga and bare N)", "r²SCAN+rVV10": -2.55, "HSE06-D3(BJ)": -2.76, "rev-vdW-DF2": -2.32, "RPBE": -2.11}, {"member": "(0001)-2×2 with metal adatoms, at an adatom and the nearest rest atom (bare Ga and bare Ga)", "r²SCAN+rVV10": -0.94, "HSE06-D3(BJ)": -0.97, "rev-vdW-DF2": -0.74, "RPBE": -0.14}], "agreement": {"margin": 0.03, "all methods but RPBE": {"on_each_member's_sign": {"agree": 2, "disagree": 0}, "on_each_pair's_order": {"agree": 1, "disagree": 0}}, "all methods": {"on_each_member's_sign": {"agree": 2, "disagree": 0}, "on_each_pair's_order": {"agree": 1, "disagree": 0}}, "HSE06-D3(BJ) against r²SCAN+rVV10": {"on_each_member's_sign": {"agree": 2, "disagree": 0}, "on_each_pair's_order": {"agree": 1, "disagree": 0}, "mean_difference": -0.12, "mean_absolute_difference_as_percent_of_the_mean_size": 6.9, "mean_absolute_difference_in_changes_between_members_as_percent_of_their_mean_size": 11.2}, "rev-vdW-DF2 against r²SCAN+rVV10": {"on_each_member's_sign": {"agree": 2, "disagree": 0}, "on_each_pair's_order": {"agree": 1, "disagree": 0}, "mean_difference": 0.215, "mean_absolute_difference_as_percent_of_the_mean_size": 12.3, "mean_absolute_difference_in_changes_between_members_as_percent_of_their_mean_size": 1.9}, "RPBE against r²SCAN+rVV10": {"on_each_member's_sign": {"agree": 2, "disagree": 0}, "on_each_pair's_order": {"agree": 1, "disagree": 0}, "mean_difference": 0.62, "mean_absolute_difference_as_percent_of_the_mean_size": 35.5, "mean_absolute_difference_in_changes_between_members_as_percent_of_their_mean_size": 22.4}}}]}